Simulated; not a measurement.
{"formula": "PtS2", "space_group": "P2_1/c", "property": "band gap under pressure", "method": {"name": "r²SCAN+rVV10, from cells of slightly less and more volume with the shape and atoms relaxed, at 0 K", "program": "dft", "known_error": "In our tests of r²SCAN on nine mostly stiff crystals without moments, the gap's dE/d ln V was on average 1.0 eV from the measured one and its dE/dP 7 meV per GPa, though a soft crystal's error per GPa can be many times that."}, "notes": ["Its molecules, chains or layers are only weakly bound to one another, so the modulus, and any slope per GPa, is rough.", "The slopes leave out spin–orbit coupling, which can change them.", "The remaining notes are on the crystal's structure and ground state.", "The gap in r²SCAN+rVV10 is typically 20 to 30% too narrow, by our tests."], "caution": "Some of these results are doubtful; see the notes after them.", "values": {"gap_slope_with_pressure_meV_per_GPa": -46.4, "gap_slope_with_log_volume_eV": 1.59, "least_direct_gap_slope_with_log_volume_eV": 3.12, "hydrostatic_bulk_modulus_GPa": 34.2}, "structure": {"cell": {"a": 3.998, "b": 5.418, "c": 5.529, "beta": 102.62}, "sites": [["Pt", "2a", 0, 0, 0], ["S", "4e", 0.1643, 0.1062, 0.639]], "relaxed_in": "r²SCAN+rVV10", "starting_structure": "a calculated one from the Alexandria database"}, "ground_state": {"method": "r²SCAN+rVV10", "program": "dft", "energy_above_hull_meV_per_atom": 65, "band_gap_eV": 1.64, "band_gap_with_spin_orbit_eV": 1.61, "magnetic_order": "none"}, "notes_on_the_results": {"notes": ["With 2% less and more volume (steps of 0.02 in ln V), and the shape and atoms relaxed, the pressure changes by +0.75 and −0.62 GPa, which is a bulk modulus of 34.2 GPa. Each 1% of volume changes a by 0.85%, b by 0.08% and c by 0.05%, and the angles too.", "The r²SCAN+rVV10 gap changes by −33 meV when squeezed and by +30 meV when stretched, so dE/d ln V is 1.59 eV and dE/dP is −46.4 meV per GPa.", "The least direct gap changes by −66 meV when squeezed and by +59 meV when stretched, so its dE/d ln V is 3.12 eV and its dE/dP is −91.2 meV per GPa.", "Its elastic constants didn't settle whether the structure is mechanically stable, and these results are for it with its symmetry kept.", "The remaining notes are on the crystal's structure and ground state.", "The crystal lies 65 meV per atom above another structure of this formula, a measured one (COD 1541044) in space group P-3m1."]}, "run_times": {"this_property": ["r²SCAN+rVV10 relaxation in a fixed cell, 9 runs (6 atoms, 320 k-points): from 5 s (1 step) to 15 s (3 steps) on 16 vCPUs (AMD EPYC), summing to 78 s.", "r²SCAN+rVV10 single point with band energies, 3 runs (6 atoms, 72 k-points): from 9 s to 10 s (both of those: bands at 78 k-points) on 4 vCPUs (AMD EPYC), summing to 29 s.", "Together these used 23 vCPU-minutes."]}}